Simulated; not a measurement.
{"formula": "Ag2CdSnSe3S", "space_group": "Cm", "property": "point defect", "of": {"defect": "Sr on Ag's site"}, "method": {"name": "HSE06 supercell at one k-point, with the atoms held where r²SCAN+rVV10 left them after a search in PBEsol, and corrected for its size", "program": "VASP 6.6.1, with our DFT code for the band gap and the permittivities, and pydefect 0.10.1 for the correction", "known_error": "Twenty donors' levels were 0.13 eV from measured ones on average, but the eight deeper than 0.1 eV were 0.3 off and the worst 1.2."}, "notes": ["Charges from +1 to −1 were calculated, in a supercell of 48 atoms whose images lie 11.2 Å apart. There, at one mean-value k-point, away from Γ, VASP relaxed twelve defect structures with PBEsol, and then, with r²SCAN+rVV10, the best at each charge that the defect held. A relaxation stops, often at its first step in the second functional, once it is predicted to gain under 4 meV more in the first or 8 meV in the second, and that gain is counted. One that runs out of steps may have up to 50 meV left. The size correction (after Kumagai and Oba) uses a static permittivity of 9.9 to 11.5 by axis, from our DFT code's perturbation theory with r²SCAN. That functional gives this crystal a direct gap of only 0.28 eV, so the permittivity is a rough one, from a coarse k-mesh that avoids the points of high symmetry.", "A shallow level's depth isn't the hybrid's own, since the model takes its mass and permittivity from the study in r²SCAN.", "The remaining notes are on the crystal's structure and ground state.", "r²SCAN+rVV10 puts Cu's and Ag's filled d levels too high, so such a compound's gap is typically 0.6 to 1.1 eV too narrow, and can close."], "caution": "Some of these results are doubtful; see the notes after them.", "structure": {"cell": {"a": 8.29, "b": 8.4, "c": 7.368, "beta": 123.9}, "sites": [["Ag", "4b", 0, 0.2329, 0], ["Cd", "2a", 0.4971, 0, 0.4806], ["Sn", "2a", 1.0028, 0, 0.4867], ["Se", "2a", 0.6324, 0, 0.2278], ["Se", "4b", 0.1202, 0.2434, 0.7351], ["S", "2a", 0.1245, 0, 0.253]], "relaxed_in": "r²SCAN+rVV10", "starting_structure": "a calculated one from the Open Quantum Materials Database"}, "values": {"host_band_gap_eV": 0.82, "stable_charges": [1, 0], "transition_levels": [{"charges": "+1/0", "above_valence_band_eV": 0.81, "below_conduction_band_eV": 0.01, "kind": "shallow donor"}]}, "ground_state": {"method": "r²SCAN+rVV10", "program": "our DFT code", "energy_above_hull_meV_per_atom": 18, "magnetic_order": "none"}, "notes_on_the_results": {"notes": ["VASP then ran HSE06 on two of the defect's structures and on the perfect cell, with the atoms held. Those are the states that were stable in r²SCAN or might become so, and the hybrid hasn't tested any other charge. The valence-band top is the perfect cell's highest level, moved by r²SCAN's step from its k-point to the true top, and the gap of 0.8 eV is HSE06's by our DFT code. These values leave out spin–orbit coupling, which narrows the ground state's gap by 0.03 eV.", "As the Fermi level rises through the gap, the defect's charge goes from +1 to 0. (+1/0) is shallow: no deeper state of its electron was found, and a hydrogen-like model with a calculated band mass of 0.097 free-electron masses binds it by roughly 0.011 eV. No negative state was found to be stable in the gap.", "Counting from the valence-band top, the study from r²SCAN+rVV10's energies, in the same gap, has (+1/0) shallow, about 0.011 eV from the conduction-band bottom by a hydrogen-like model.", "At a charge of +1, it has 1 S at 2.80 Å and 3 Se at 2.91 to 2.94 Å, where Ag had 1 S at 2.49 Å and 3 Se at 2.64 Å.", "With so narrow a gap in r²SCAN the bands are far from parabolic, so the band mass is rough, and so is a shallow level's depth. Only the nearest neighbours are listed, so longer bonds may be left out."]}, "run_times": {"this_property": ["Our DFT code, r²SCAN single point, 2 runs (8 atoms): 12 s (45 k-points) and 30 s (180 k-points) on 4 vCPUs (AMD EPYC).", "Our DFT code, r²SCAN single point with band energies (8 atoms, 120 k-points, bands at 172 k-points): 19 s on 16 vCPUs (AMD EPYC).", "Our DFT code, r²SCAN single point with band energies, 2 runs (8 atoms): 17 s (100 k-points, bands at 4 k-points) and 21 s (120 k-points, bands at 5 k-points) on 4 vCPUs (AMD EPYC).", "Our DFT code, HSE06 single point with band energies, 2 runs (8 atoms, 75 k-points): 1.8 min (bands at 1 k-point) and 2.6 min (bands at 5 k-points) on 16 vCPUs.", "Our DFT code, HSE06 single point (8 atoms, 75 k-points): 2.3 min on 16 vCPUs (Intel Xeon).", "Our DFT code, r²SCAN DFPT permittivity and Born charges with their ground state (8 atoms, 45 k-points): 2.2 min on 16 vCPUs (AMD EPYC).", "Our DFT code, r²SCAN DFPT Γ-point phonons with their ground state (8 atoms, 45 k-points): 7.6 min on 16 vCPUs (AMD EPYC).", "pydefect, finite-size charge corrections, 17 runs: 2 to 3 s each on 4 vCPUs, summing to 39 s.", "Its runs, timed or not, include those on the perfect crystal, and the semilocal search for the defect's structures."]}}